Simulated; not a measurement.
{"formula": "ZnSe", "space_group": "F-43m", "property": "an insulator's optical gap, which is its quasiparticle gap less the exciton's binding", "method": {"name": "G₀W₀ with the Wannier–Mott model, starting from the crystal as relaxed in r²SCAN", "program": "dft", "as_run": ["Optical gap by G₀W₀, with the Wannier–Mott model in place of the Bethe–Salpeter equation, in the DFT code, from r²SCAN's states on its structure from r²SCAN. Spin–orbit coupling, phonons and the ions' screening are left out."], "by_quantity": ["optical gap: G₀W₀ and the Wannier–Mott model, for the lowest exciton, which may be dark or indirect; with the binding by the Wannier–Mott model"], "in_general": "The lowest singlet exciton's binding energy is taken off G₀W₀'s gap from r²SCAN, which copper can make 1 eV too low. Spin–orbit coupling, phonons and the ions' screening are left out. The result missed 45 measured optical gaps above 3 eV by 0.4 eV on average, against HSE06's 0.8. It was 0.3 eV too high in d⁰ and f⁰ oxides under 5 eV, probably partly because our basis is incomplete, and averaged 0.3 too low above 5 eV. The DFT code calculates the quasiparticle levels and solves the equation. Our own scripts extrapolate both in k-points and basis, subtract the binding from the gap, and use the Wannier–Mott formula for an exciton that is too wide.", "caveats": ["No parameter was fitted to measurement, but r²SCAN is G₀W₀'s usual start here because it came nearest to measured gaps in tests, which may have included this crystal."]}, "notes": ["Optical gap by G₀W₀, with the Wannier–Mott model in place of the Bethe–Salpeter equation, in the DFT code, from r²SCAN's states on its structure from r²SCAN. Spin–orbit coupling, phonons and the ions' screening are left out."], "values": {"optical_gap_by_G₀W₀_and_the_Wannier–Mott_model_in_eV": "2.73 (with the binding by the Wannier–Mott model)", "energy_of_the_lowest_direct_exciton_by_G₀W₀_and_the_Wannier–Mott_model_in_eV": 2.73, "excess_of_the_least_direct_gap_over_the_band_gap_by_G₀W₀_before_the_exciton_in_eV": 0, "binding_energy_of_the_exciton_that_the_optical_gap_counts_in_eV": "0.03 (by the Wannier–Mott model)", "band_gap_by_G₀W₀_before_the_exciton_in_eV": 2.76, "is_found_to_have_a_dark_or_weak_lowest_exciton_with_no_bright_line_within_0.4_eV_(counted_as_no_if_its_brightness_isn't_calculated)": false}, "structure": {"cell": {"a": 5.666}, "sites": [["Zn", "4a", 0, 0, 0], ["Se", "4c", 0.25, 0.25, 0.25]], "relaxed_in": "r²SCAN", "starting_structure": "a measured one from the Crystallography Open Database"}, "notes_on_the_results": {"notes": ["Band gap by G₀W₀: 2.76 eV, direct, at Γ.", "The bands' curvature at r²SCAN's least direct gap suggests an exciton with a radius of 39 Å, too wide for the equation's k-meshes, so the equation wasn't tried. The Wannier–Mott model stands in, with r²SCAN's masses and an electronic permittivity of 6.41 by perturbation theory. It gives a binding energy of 0.03 eV. The exciton's brightness isn't calculated.", "Optical gap: 2.73 eV, with a numerical error of about 0.08 eV."], "on_the_method": {"caveats": ["The bands' curvature at r²SCAN's least direct gap suggests an exciton with a radius of 39 Å, too wide for the equation's k-meshes, so the equation wasn't tried. The Wannier–Mott model stands in, with r²SCAN's masses and an electronic permittivity of 6.41 by perturbation theory. It gives a binding energy of 0.03 eV."], "uncertainty_of_the_calculation": {"optical gap": "0.08 eV"}}}, "run_times": {"this_calculation": ["G₀W₀@r²SCAN quasiparticle energies with their ground state, 6 runs (2 atoms): from 2 s (2×2×2 k-mesh, 117 bands, 100 eV screening cutoff) to 1.9 min (2×2×2 k-mesh, 1,536 bands, 600 eV screening cutoff) on 4 vCPUs (Intel Xeon), summing to 2.9 min.", "r²SCAN single point with band energies, 2 runs (2 atoms): 1 s (6×6×6 k-mesh, bands at 4 k-points) and 2 s (9×9×9 k-mesh, bands at 53 k-points) on 4 vCPUs (Intel Xeon).", "r²SCAN DFPT permittivity and Born charges with their ground state (2 atoms, 8×8×8 k-mesh, 8×8×8 k-mesh for the field's response in a reduced basis, 12×12×12 k-mesh for the sum of the electric susceptibility): 21 s on 4 vCPUs (Intel Xeon).", "Together these used 13 vCPU-minutes."]}}